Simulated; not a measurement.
{"formula": "KLiBaZnF6", "space_group": "F-43m", "property": "effective masses", "method": {"name": "r²SCAN without spin–orbit coupling or phonons, as the bare bands' conductivity masses, averaged over each edge's carriers at 300 K", "program": "The DFT code and BoltzTraP2 26.3.1", "known_error": "We have no test on bands as narrow as its holes', whose masses depend strongly on the functional, and whose real carriers often hop as small polarons, while in our tests the electrons' masses of 12 semiconductors were 8% off HSE06's."}, "notes": ["The distance to the next band is the least at one k-point, among the states within 0.1 eV of the edge.", "The remaining notes are on the crystal's structure and ground state.", "The gap of a halide in r²SCAN is typically 25 to 35% too narrow, by our tests."], "caution": "The crystal's structure or ground state is in some doubt; see the notes after the results.", "values": {"electron_mass_mₑ": 0.6, "electron_density_of_states_mass_mₑ": 0.59, "effective_density_of_conduction_states_at_300_K_per_cm3": 1.1e+19, "conduction_bottom_at": "Γ", "distance_to_the_next_conduction_band_eV": 1.03, "hole_mass_mₑ": 3.4, "hole_density_of_states_mass_mₑ": 14, "effective_density_of_valence_states_at_300_K_per_cm3": 1.4e+21, "valence_top_at": "Γ", "distance_to_the_next_valence_band_eV": 0.0}, "structure": {"cell": {"a": 8.047}, "sites": [["K", "4a", 0, 0, 0], ["Li", "4c", 0.25, 0.25, 0.25], ["Ba", "4b", 0.5, 0.5, 0.5], ["Zn", "4d", 0.75, 0.75, 0.75], ["F", "24g", 0.4997, 0.25, 0.25]], "relaxed_in": "r²SCAN", "starting_structure": "a calculated one from the Materials Project"}, "ground_state": {"method": "r²SCAN", "program": "dft", "energy_above_hull_meV_per_atom": 0, "magnetic_order": "none"}, "notes_on_the_results": {"notes": ["Two bands meet at the valence top, to within 5 meV.", "The remaining notes are on the crystal's structure and ground state.", "Learned potentials relaxed some other structures of this formula and put them higher, and DFT didn't calculate them, so one may still be lower."]}, "run_times": {"this_property": ["r²SCAN single point with band energies, 3 runs (10 atoms, 4×4×4 k-mesh): from 7 s (bands at 22 k-points) to 17 s (bands at 103 k-points) on 4 vCPUs (AMD EPYC), summing to 41 s.", "r²SCAN single point with band energies, 2 runs (10 atoms, 4×4×4 k-mesh, bands at 320 k-points): 8 to 13 s each on 16 vCPUs (AMD EPYC).", "BoltzTraP2, band interpolation and Boltzmann transport (10 atoms, 3 bands, 219 irreducible k-points): 5 s on 4 vCPUs (AMD EPYC).", "Together these used 8.7 vCPU-minutes."]}}